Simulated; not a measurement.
{"formula": "ScRhAl", "space_group": "P-62m", "property": "relaxed structure and formation energy", "method": {"name": "r²SCAN", "program": "dft", "known_error": "On alloys and other crystals with few anions or none in our tests, it missed measured formation enthalpies by 0.05 eV per atom and volumes by 1.5% on average. Its competing phases and elements may have used any of our builds. Put on one zero, their energies agreed within 0.13 meV per atom in nine of ten, but about one magnetic run in fifty ended in another state."}, "notes": ["The hull is built from a list of measured and predicted phases of these elements, in the same method. Most of those were relaxed by a learned potential and then loosely by DFT, which in a few left the potential's cell as it was.", "In our tests the cohesive energies of 22 transition metals missed by 0.4 eV per atom on average, and a compound carries its elements' errors in proportion.", "The states at the Fermi level are averaged over about 0.1 eV.", "A label such as Rh1 counts that element's sites, in the structure's order.", "The formation energy is relative to hcp Sc (ferromagnetic in r²SCAN, unlike the real metal; the moments lower that metal by about 40 meV per Sc atom), fcc Rh and fcc Al."], "structure": {"cell": {"a": 6.845, "c": 3.761}, "sites": [["Sc", "3f", 0.4106, 0, 0], ["Rh", "1a", 0, 0, 0], ["Rh", "2d", "1/3", "2/3", 0.5], ["Al", "3g", 0.7507, 0, 0.5]], "relaxed_in": "r²SCAN", "before_relaxation": {"source": "a calculated one from the Alexandria database", "space_group": "P-62m", "cell": {"a": 6.959, "c": 3.691}, "sites": [["Sc", "3f", 0.4077, 0, 0], ["Rh", "1a", 0, 0, 0], ["Rh", "2d", "1/3", "2/3", 0.5], ["Al", "3g", 0.7468, 0, 0.5]]}}, "values": {"formation_energy_eV_per_atom": -0.933, "energy_above_hull_meV_per_atom": 70, "cohesive_energy_eV_per_atom": 5.29, "band_gap_eV": 0.0, "states_at_fermi_level_per_eV_per_atom": 0.6, "unenhanced_sommerfeld_coefficient_mJ_per_K2_per_mol_of_atoms": 1.42, "density_g_per_cm3": 5.71, "volume_Å3_per_atom": 16.96, "magnetic_order": "none", "dimensions_of_bonding": 3, "is_polar": false, "nearest_neighbours_Å": {"Rh–Al": 2.54, "Sc–Rh": 2.8}, "neighbours": {"Sc": "5 Rh (4 at 2.80 and 1 at 2.81 Å), 6 Al (2 at 2.99 and 4 at 3.09 Å) and 4 Sc at 3.58 Å", "Rh1": "6 Al at 2.54 Å and 3 Sc at 2.81 Å", "Rh2": "3 Al at 2.62 Å and 6 Sc at 2.80 Å", "Al": "4 Rh (2 at 2.54 and 2 at 2.62 Å), 2 Al at 2.96 Å and 6 Sc (2 at 2.99 and 4 at 3.09 Å)"}, "shortest_distances_of_other_pairs_Å": {"Rh–Rh": 3.76}, "lowest_mixture_of_other_formulas": [{"formula": "Sc6Rh5Al7", "space_group": "P6_3/mcm", "share_of_atoms": 0.75, "formation_energy_eV_per_atom": -0.96, "structure_is_by_analogy": true}, {"formula": "ScRh2Al", "space_group": "Fm-3m", "share_of_atoms": 0.167, "formation_energy_eV_per_atom": -1.161, "structure_is_from": "the Materials Project"}, {"formula": "ScRh", "space_group": "Pm-3m", "share_of_atoms": 0.083, "formation_energy_eV_per_atom": -1.075, "structure_is_from": "the Materials Project"}], "energy_above_that_mixture_meV_per_atom": 70}, "notes_on_the_results": {"notes": ["DFT reaches this structure both by itself and after a learned potential has taken the relaxation's first steps. No distortion of lower symmetry was looked for, except any that an order of spins or orbitals brings, so the crystal may be unstable against one.", "Another structure of this formula, one from Alexandria in space group Pnma, lies 37 meV per atom below the crystal. That structure has a formation energy of −0.970 eV per atom and 16.9 Å³ per atom, and is listed with 12 atoms in its primitive cell. On its own mesh of k-points, that structure's gap is zero in r²SCAN.", "No lower state came from starting with parallel or opposed spins."]}, "run_times": {"relaxation_and_ground_state": ["The learned potential PET-MAD, first guess at the structure, which DFT may not use (9 atoms): 5 s on 4 vCPUs (AMD EPYC).", "r²SCAN single point, 12 runs: from 8 s (9 atoms, 324 k-points, light settings) to 42 s (18 atoms, 5×5×5 k-mesh, spin-polarised, light settings) on 4 vCPUs (Intel Xeon), summing to 4.3 min.", "r²SCAN single point, 3 runs (18 atoms, spin-polarised, light settings): from 32 s (180 k-points) to 40 s (162 k-points) on 16 vCPUs (Intel Xeon), summing to 1.8 min.", "r²SCAN relaxation, 3 runs (9 atoms): from 14 s (128 k-points, 4 steps) to 48 s (324 k-points, 12 steps) on 4 vCPUs (Intel Xeon), summing to 83 s.", "r²SCAN relaxation (9 atoms, 832 k-points, 5 steps): 15 s on 16 vCPUs (Intel Xeon).", "r²SCAN single point with band energies (9 atoms, 396 k-points, bands at 148 k-points): 9 s on 16 vCPUs (Intel Xeon).", "Together these used 58 vCPU-minutes."]}}